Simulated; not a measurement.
{"title": "A matched pair for the selective deposition of Ru: Ru(acac)₂(CO)₂, with no inhibitor, on Co(0001) and on SiO₂", "precursor": "Ru(acac)₂(CO)₂ [bis(acetylacetonato)dicarbonylruthenium]", "co-reactant": "H₂ [hydrogen]", "series": ["Selective deposition: Ru(acac)₂(CO)₂ [bis(acetylacetonato)dicarbonylruthenium], with no inhibitor, on two surfaces. The first is each member in turn, and the second is amorphous SiO₂ with 4.1 OH per nm²", "Selective deposition: each precursor, with no inhibitor, on two surfaces. The first is bare Co(0001), and the second is amorphous SiO₂ with 4.1 OH per nm²"], "method": "Plane-wave PAW DFT, on periodic slabs. Learned potentials quenched any glass and proposed the poses and paths, and r²SCAN+rVV10 refined the lowest, so it gives the structures, bond lengths and charges. The other functionals' energies are single points on those structures, with hybrids only where the slab has a gap. A lower pose or path may exist, and only a few sorts of first reaction were searched.", "known_errors": "Such calculations failed our test of whether they predict a measured selectivity. A kinetic rule, which we fixed beforehand, turned their energies into a call of growth on one surface, on the other, or with no selectivity. It was right for 22 of 50 published cases (44%), where always saying “no selectivity” is right for 25. Of the 25 selective cases it got 6 and had 3 backwards, and it called 9 of the other 25 selective. Where all the functionals agreed it was right for 19 of 38. On 24 further cases it got 11, as does that same guess. This tests the slabs, the energies and that rule together, and says nothing of any one energy's accuracy. The simpler comparisons of rates that are given here weren't tested themselves, and neither they nor the methods' agreement should be read as a forecast of whether or where a film grows. Each surface is one small, ideal patch, which is taken to stay as it is. A rate is that of the most reactive site that was found, however scarce, so a face with few such sites can seem as reactive as one with many. Steps, grain boundaries, dirt, later reactions, the precursor's decomposition in the gas and the growth of nuclei are left out, so a ratio of first steps' rates isn't a film's selectivity. This method's transition states missed our check against measurements: r²SCAN+rVV10 put 18 of 19, mostly of small molecules on silicon and metals, lower against the gas than experiments do, and was off by 0.38 eV on average (76% of their mean size, or 3.7 decades in a rate at 250 °C), and rev-vdW-DF2 by 0.30 eV (59%). A second check judged r²SCAN+rVV10's mean errors by pass marks that we fixed beforehand. Its measurements are mostly of small molecules, and its desorptions mostly of weakly bound ones, near 200 K. The 55 free-energy barriers to desorption from metals were 22% off, mostly too high, which passes, but is no better than guessing one value for all (rev-vdW-DF2 was 30% off, mostly too low, and misses). Without Au and Ag r²SCAN+rVV10's error is 32%, which would miss. The 31 on bare oxides and graphite were 18% off, which passes (rev-vdW-DF2 was 29% off, and misses). The 20 prefactors of desorption were 1.5 decades off, mostly too high, which only just passes, but is no better than guessing one value for all. The 16 free-energy barriers to a first reaction on metals were 26% off, mostly too low, which misses (rev-vdW-DF2 was 26% off, mostly too low, and misses). The 14 free-energy barriers to a layer's decomposition on metals were 51% off, mostly too high, which misses, and is no better than guessing one value for all (rev-vdW-DF2 was 50% off, and misses). The worst was four times too high, in a perfect layer that left its fragments no free site, and 3 more layers gave no value. The 10 chances that a precursor reacts at a collision were 4.2 decades off, too high in 8, which misses, and is no better than guessing one value for all (rev-vdW-DF2 was 4.0 decades off, too high in 8, and misses). About half of those references are our estimates from the dose that saturates a face, whereas the calculation is for its best site. The 12 chances that H₂ or CH₄ reacts at a collision with a metal were 1.6 decades off, too high in 12, which passes (rev-vdW-DF2 was 1.0 decades off, too high in 10, and passes). The 43 full layers' densities were 27% off, which misses. On metals the outcome was right for 42 of 43 molecules that react on heating, and 18 of 27 that leave whole, which misses. Another 5 of its slowest cases hadn't ended. No rate was checked for a precursor of Mo, Ru or Hf, on a native oxide, or for any precursor on a layer. The SiO₂ slab isn't in its lowest form. The values here count from the slab as it was prepared, unless they say otherwise.", "definitions": "Energies are electronic ones, in eV, with no zero-point term. A binding energy, a top and a reaction energy count from the surface and the molecule apart, and are negative where they lie lower. A reaction's top is its highest saddle, or what stands in for one, and its products may lie higher still. Its barrier is that top above the whole molecule's bound state, as it's given. No barrier was searched between that state and the gas or a path's start, so the desorption barrier is taken as the binding's size. A reaction's values are those of the site where its path was followed, and its product may lie lower at another. A table of the fastest reaction's rates takes each method's own fastest at each temperature. A star marks what is bound to the surface, and ·H a molecule or ligand that has taken up a hydrogen.", "rates": {"about": "Rates are by transition-state theory, from each named method's energies on r²SCAN+rVV10's structures, with a value for each temperature. The spread is the range of the methods' logarithms. rev-vdW-DF2 and optB88-vdW are close kin, so their agreement shows little. Gases are ideal, with their translation, rigid rotation, symmetry number and spin. Calculated vibrations are r²SCAN+rVV10's harmonic ones, of the whole molecule and of the surface's light atoms that it engages. A small imaginary one counts as real, and any under 50 cm⁻¹ is raised to that. Estimated vibrations come from a rule of ours, which turns a gas's rigid motions into soft vibrations and is fitted to calculated ones, so their prefactors are only typical ones. On 919 calculated states, most of them outside that fit, it misses the free energy's thermal part by 12% on average (about 13-fold in a rate at 280 °C), and by far more with bulky ligands, so it's shifted to match a like calculated state where there is one. Every site is taken to cover 0.2 nm², to match the calculated one, to ignore its neighbours and to trap each molecule that strikes it while it's empty. Desorption follows from that by detailed balance. “At once” marks a constant over kT/h, about 10¹³ s⁻¹, where this theory fails and no spread is given. A reaction's rate is how fast an unreacted site is converted for good, if that were its only reaction. A product can fall back until its by-product leaves, or until a further step uses it up, which is assumed to take a second. Only the time that a site spends unreacted is counted, so a rate can exceed that step's. An H atom that splits off an arriving molecule on a metal is assumed not to return. The rate includes the wait for a molecule, so it can't exceed the collisions, and methods that all reach that limit may still differ on the barrier. Tunnelling, other conformers and a weakly bound molecule's free gliding are left out, so the spread isn't the whole error. These are single steps on an ideal face, and not rates of growth.", "celsius": [150, 250, 350], "pressures_Pa": {"precursor": 10, "co-reactant": 100}}, "surfaces": {"Co(0001)": {"is": "bare Co(0001)", "work_function_eV": {"r²SCAN+rVV10": 5.1}}, "SiO₂": {"is": "amorphous SiO₂ with 4.1 OH per nm²", "note": "This is one patch of 1.5 nm² of one glass, whose sites differ from each other and from other patches'. It has strained small rings, and hollows about 5 Å deep.", "slab's_band_edges_from_the_vacuum_eV": {"r²SCAN+rVV10": {"highest_filled": -8.15, "lowest_empty": -1.93}, "HSE06-D3(BJ)": {"highest_filled": -9.09, "lowest_empty": -1.75}}}}, "precursor_on_the_clean_surfaces": {"Co(0001)": {"cell": "1.47 nm², 112 atoms before the gas, 3×3 k-points and 540 eV", "doubts": ["Some of these results are doubtful; see the notes after them."], "whole_molecule": {"held_by": "6 bonds between its C and the face's Co, 2 bonds between its Ru and the face's Co and 8 bonds between its O and the face's Co", "shortest_distances_Å": {"its C to the face's Co": 1.96, "its Ru to the face's Co": 2.59, "its O to the face's Co": 2.04}, "its_most_stretched_bond": "Ru–O, by 110%", "bader_charge_of_the_bound_molecule_e": -2.01, "binding_energy_eV": {"r²SCAN+rVV10": -2.32, "rev-vdW-DF2": -1.78, "optB88-vdW": -1.7, "spread": "0.62 eV (27%)"}, "vibrations": "calculated", "desorption": {"log10_prefactor_per_second_at_250_C": 21.7, "log10_rate_constant_per_second": {"r²SCAN+rVV10": [-7.1, -1.6, 2.1], "rev-vdW-DF2": [-0.8, 3.6, 6.4], "optB88-vdW": [0.2, 4.4, 7.1], "spread": [7.3, 6.0, 5.0]}}}, "fastest_reaction_by_r²SCAN+rVV10_at_250_C": {"equation": "Ru(acac)₂(CO)₂ → C₁₂H₁₃O₆Ru* + H*, by C–H scission", "doubts": ["Some of these results are doubtful; see the notes after them."], "sort": "scission of one of its C–H bonds", "lengths_at_its_top_Å": {"C–H, parting": 1.49}, "bader_charge_of_the_gas's_atoms_at_its_end_e": -2.09, "barrier_eV": {"r²SCAN+rVV10": 0.3, "rev-vdW-DF2": 0.3, "optB88-vdW": 0.35, "spread": "0.05 eV (17%)"}, "top_eV": {"r²SCAN+rVV10": -2.02, "rev-vdW-DF2": -1.49, "optB88-vdW": -1.36, "spread": "0.66 eV (33%)"}, "reaction_energy_eV": {"r²SCAN+rVV10": -2.82, "rev-vdW-DF2": -1.98, "optB88-vdW": -2.04, "spread": "0.84 eV (30%)"}, "vibrations": "calculated", "log10_prefactor_per_second_at_250_C": 13.0, "notes_on_the_results": {"doubts": ["An approximate top stands in for its transition state, so its rate is rough.", "Its saddle is DFT's version of a proposed path's top, and wasn't joined to the reactants and the product, so a higher one may lie on the way.", "Its reaction energy is that of a lower form of the product, to which no way was calculated."]}}, "log10_rate_of_the_fastest_reaction_per_site_per_second": {"r²SCAN+rVV10": [4.1, 4.1, 4.0], "rev-vdW-DF2": [4.1, 4.1, 4.0], "optB88-vdW": [4.1, 4.1, 4.0], "spread": [0.0, 0.0, 0.0]}, "other_reactions": [{"equation": "Ru(acac)₂(CO)₂ → Ru(acac)(CO)₂* + acac*", "doubts": ["Some of these results are doubtful; see the notes after them."], "r²SCAN+rVV10": {"top_eV": -1.3, "reaction_energy_eV": -3.08}, "notes_on_the_results": {"doubts": ["Its saddle is that of one stage of the reaction, and wasn't joined to the reactants and the product, so a higher one may lie on the way.", "On its path the molecule comes near its periodic image, so the values include that contact.", "Its reaction energy is that of a lower form of the product, to which no way was calculated."]}}, {"equation": "Ru(acac)₂(CO)₂ → Ru(acac)₂(CO)* + CO*", "r²SCAN+rVV10": {"top_eV": -1.21, "reaction_energy_eV": -3.13}}], "notes_on_the_results": {"doubts": ["The bound molecule comes within 2.4 Å of its periodic image, so its energy includes that contact.", "The bound molecule has a bond far longer than in the gas (Ru–O, by 110%), so it's only loosely called whole. Its binding, and the barriers that count from it, are those of a molecule that has already opened or partly come apart."]}}, "SiO₂": {"cell": "1.45 nm², 101 atoms before the gas, 1×1 k-points and 540 eV", "doubts": ["Some of these results are doubtful; see the notes after them."], "whole_molecule": {"held_by": "2 hydrogen bonds between its O and the face's H", "shortest_distances_Å": {"its O to the face's H": 1.76}, "bader_charge_of_the_bound_molecule_e": 0.08, "binding_energy_eV": {"r²SCAN+rVV10": -1.33, "rev-vdW-DF2": -1.21, "optB88-vdW": -1.55, "HSE06-D3(BJ)": -1.38, "ωB97M-V": -1.39, "spread": "0.34 eV (26%)"}, "vibrations": "calculated", "desorption": {"log10_prefactor_per_second_at_250_C": 20.5, "log10_rate_constant_per_second": {"r²SCAN+rVV10": [5.7, 8.6, 10.5], "rev-vdW-DF2": [7.1, 9.7, 11.4], "optB88-vdW": [3.1, 6.4, 8.7], "HSE06-D3(BJ)": [5.1, 8.1, 10.0], "ωB97M-V": [5.0, 8.0, 10.0], "spread": [4.0, 3.3, 2.7]}}}, "fastest_reaction_by_r²SCAN+rVV10_at_250_C": {"equation": "O–H* + Ru(acac)₂(CO)₂ → O–Ru(acac)(CO)₂* + Hacac", "doubts": ["Its top is the highest structure on the lowest way through all that DFT's search calculated, and may be no true saddle.", "Its rate, and any one energy for its whole equation, let the by-product leave as the product takes its settled form, which has more bonds to the face. No barrier to that was searched for, so the rate is an upper limit.", "Some of these results are doubtful; see the notes after them."], "sort": "exchange of its acac with the face's O–H", "lengths_at_its_top_Å": {"O–H, parting": 1.04, "H–O, forming": 1.41, "Ru–O, forming": 2.68}, "barrier_eV": {"r²SCAN+rVV10": 1.12, "rev-vdW-DF2": 1.08, "optB88-vdW": 1.03, "HSE06-D3(BJ)": 0.98, "ωB97M-V": 1.16, "spread": "0.18 eV (16%)"}, "top_eV": {"r²SCAN+rVV10": -0.21, "rev-vdW-DF2": -0.13, "optB88-vdW": -0.52, "HSE06-D3(BJ)": -0.4, "ωB97M-V": -0.23, "spread": "0.39 eV (186%)"}, "reaction_energy_with_the_by_product_in_the_gas_eV": {"r²SCAN+rVV10": 0.19, "rev-vdW-DF2": 0.26, "optB88-vdW": 0.15, "HSE06-D3(BJ)": 0.15, "ωB97M-V": 0.14, "spread": "0.12 eV (63%)"}, "vibrations": "calculated", "log10_prefactor_per_second_at_250_C": 12.5, "notes_on_the_results": {"doubts": ["An approximate top stands in for its transition state, so its rate is rough.", "On its path the molecule comes near its periodic image, so the values include that contact."]}}, "log10_rate_of_the_fastest_reaction_per_site_per_second": {"r²SCAN+rVV10": [-1.8, -2.2, -2.5], "rev-vdW-DF2": [-2.7, -3.0, -3.1], "optB88-vdW": [0.0, 0.7, 0.0], "HSE06-D3(BJ)": [0.3, -0.4, -1.0], "ωB97M-V": [-1.6, -2.0, -2.4], "spread": [3.0, 3.7, 3.1]}, "other_reactions": [{"equation": "Ru(acac)₂(CO)₂ → Ru(acac)₂(CO)* + CO", "r²SCAN+rVV10": {"top_eV": 0.81, "reaction_energy_with_the_by_product_in_the_gas_eV": 0.46}}], "notes_on_the_results": {"doubts": ["D3's coefficients for Ru switch near these structures, by a step of about 0.09 eV for each such atom, so HSE06-D3(BJ)'s values are less sure."]}}}, "co_reactant_on_the_clean_surface": {"Co(0001)": {"cell": "0.84 nm², 64 atoms before the gas, 3×3 k-points and 510 eV", "whole_molecule": {"held_by": "2 bonds between its H and the face's Co", "shortest_distances_Å": {"its H to the face's Co": 1.62}, "its_most_stretched_bond": "H–H, by 18%", "bader_charge_of_the_bound_molecule_e": -0.08, "binding_energy_eV": {"r²SCAN+rVV10": -0.34, "rev-vdW-DF2": -0.27, "optB88-vdW": -0.21, "spread": "0.13 eV (38%)"}, "vibrations": "calculated", "desorption": {"log10_prefactor_per_second_at_250_C": 14.1, "log10_rate_constant_per_second": {"r²SCAN+rVV10": [10.8, 11.4, 11.9], "rev-vdW-DF2": [11.6, 12.1, 12.4], "optB88-vdW": [12.4, 12.7, 12.9], "spread": [1.6, 1.3, 1.0]}}}, "fastest_reaction_by_r²SCAN+rVV10_at_250_C": {"equation": "H₂ → H* + H*", "doubts": ["Some of these results are doubtful; see the notes after them."], "sort": "scission of its H–H bond", "lengths_at_its_top_Å": {"H–H, parting": 1.14}, "bader_charge_of_the_gas's_atoms_at_its_end_e": -0.71, "barrier_eV": {"r²SCAN+rVV10": 0.06, "rev-vdW-DF2": 0.06, "optB88-vdW": 0.09, "spread": "0.03 eV"}, "top_eV": {"r²SCAN+rVV10": -0.27, "rev-vdW-DF2": -0.21, "optB88-vdW": -0.11, "spread": "0.16 eV (59%)"}, "reaction_energy_eV": {"r²SCAN+rVV10": -1.28, "rev-vdW-DF2": -0.98, "optB88-vdW": -0.89, "spread": "0.39 eV (30%)"}, "vibrations": "calculated", "notes_on_the_results": {"doubts": ["By r²SCAN+rVV10 at 250 °C its H could return within a second, so its rate holds only if that H is carried off."]}}, "log10_rate_of_the_fastest_reaction_per_site_per_second": {"r²SCAN+rVV10": [6.3, 6.2, 6.2], "rev-vdW-DF2": [6.2, 6.2, 6.1], "optB88-vdW": [6.1, 6.0, 5.9], "spread": [0.2, 0.2, 0.3]}}}, "co_reactant_on_what_the_precursor_leaves_at_250_C": {"SiO₂": {"the_fragment": "It's the product of O–H* + Ru(acac)₂(CO)₂ → O–Ru(acac)(CO)₂* + Hacac. The fragment is taken as given. By r²SCAN+rVV10 at 250 °C and 10 Pa it forms at 10^-2.2 s⁻¹ for each site. That first reaction has doubts of its own. An atom that is called the face's may be the fragment's.", "cell": "1.45 nm², 119 atoms before the gas, 1×1 k-points and 540 eV", "doubts": ["Some of these results are doubtful; see the notes after them."], "whole_molecule": {"held_by": "2 bonds between its H and the face's Ru", "shortest_distances_Å": {"its H to the face's Ru": 1.74}, "its_most_stretched_bond": "H–H, by 13%", "bader_charge_of_the_bound_molecule_e": 0.06, "binding_energy_eV": {"r²SCAN+rVV10": -0.4, "rev-vdW-DF2": -0.38, "optB88-vdW": -0.48, "HSE06-D3(BJ)": -0.61, "ωB97M-V": -0.5, "spread": "0.23 eV (58%)"}, "vibrations": "calculated"}, "fastest_reaction_by_r²SCAN+rVV10_at_250_C": {"equation": "Ru(acac)(CO)₂* + H₂ → RuH(CO)₂* + Hacac", "doubts": ["Its top is the highest structure on the lowest way through all that DFT's search calculated, and may be no true saddle.", "Some of these results are doubtful; see the notes after them."], "sort": "transfer of its hydrogen to the fragment's acac", "lengths_at_its_top_Å": {"H–H, parting": 1.12, "H–O, forming": 1.25, "Ru–H, forming": 1.67}, "barrier_eV": {"r²SCAN+rVV10": 0.87, "rev-vdW-DF2": 0.82, "optB88-vdW": 0.88, "HSE06-D3(BJ)": 0.85, "ωB97M-V": 0.98, "spread": "0.16 eV (18%)"}, "top_eV": {"r²SCAN+rVV10": 0.47, "rev-vdW-DF2": 0.44, "optB88-vdW": 0.4, "HSE06-D3(BJ)": 0.23, "ωB97M-V": 0.48, "spread": "0.25 eV (53%)"}, "reaction_energy_with_the_by_product_in_the_gas_eV": {"r²SCAN+rVV10": 0.74, "rev-vdW-DF2": 0.67, "optB88-vdW": 0.89, "HSE06-D3(BJ)": 0.42, "ωB97M-V": 0.73, "spread": "0.47 eV (64%)"}, "desorption_barrier_of_the_by_product_eV": {"r²SCAN+rVV10": 1.38, "rev-vdW-DF2": 1.3, "optB88-vdW": 1.55, "HSE06-D3(BJ)": 1.33, "ωB97M-V": 1.43, "spread": "0.25 eV (18%)"}, "vibrations": "calculated", "log10_prefactor_per_second_at_250_C": 12.9, "notes_on_the_results": {"doubts": ["An approximate top stands in for its transition state, so its rate is rough."]}}, "log10_rate_of_the_fastest_reaction_per_site_per_second": {"r²SCAN+rVV10": [-2.6, -1.4, -0.6], "rev-vdW-DF2": [-2.2, -1.1, -0.4], "optB88-vdW": [-2.2, -0.8, 0.0], "HSE06-D3(BJ)": [0.3, 0.9, 1.3], "ωB97M-V": [-2.6, -1.5, -0.7], "spread": [2.9, 2.4, 2.0]}, "notes_on_the_results": {"doubts": ["The face has rearranged under the bound molecule, in that 1 of its Ru–O bonds parted. The binding includes that, and no barrier to it was searched for.", "D3's coefficients for Ru switch near these structures, by a step of about 0.09 eV for each such atom, so HSE06-D3(BJ)'s values are less sure."]}}}, "comparison": {"about": "These are calculated steps on ideal slabs, and no forecast of whether or where a film grows, even where the methods agree. A rule that we built on such steps called 22 of 50 published cases of selective deposition rightly (44%), where always saying “no selectivity” gets 25. What follows comes from the same states as the rates above. The precursor's uptake is how often an empty site gains it for at least a second. Where the bound molecule stays that long, every collision is assumed to count, less any that a calculated saddle before that state turns back. Otherwise it's the collisions times the chance of its likeliest reaction that leaves its central atom there. It has a range where a product can fall back or carry that atom off, or where the whole molecule, if it ignored its neighbours, would fill most sites but leaves within a second, as the further step that uses that state up takes a second or no time. Where r²SCAN+rVV10 has a by-product leave within that second, its calculated exit is the further step, and gives no range.", "log10_of_the_precursor's_uptake_on_Co(0001)_over_that_on_SiO₂": {"r²SCAN+rVV10": [5.9, 6.3, 6.6], "rev-vdW-DF2": [6.8, 7.0, 7.2], "optB88-vdW": ["0.0 to 3.0", 3.4, 4.1], "spread": [6.8, 3.6, 3.1]}, "at_250_C": "By r²SCAN+rVV10, on Co(0001) the precursor binds by 2.3 eV and stays, and is assumed to be taken up at every collision, which is an upper limit, as any barrier on its way in is left out. On Co(0001) its bound state already has a bond far longer than in the gas, and so is partly reacted. On SiO₂ the precursor is taken up by reacting (O–H* + Ru(acac)₂(CO)₂ → O–Ru(acac)(CO)₂* + Hacac), at very roughly 10^-2 s⁻¹. On SiO₂ the top is approximate, so the rate is rough. On SiO₂ part of that reaction's way has no calculated top, so the rate may be too high. Its calculated uptake is at least tenfold faster on Co(0001) by all 3 methods. It's over 1 s⁻¹ on both by optB88-vdW."}, "run_times": {"about": "Measured hours of all the calculations that this pair draws on, most of which other records share. A card is a GPU.", "programs": ["dft", "dft", "PET-MAD-S 1.6.0", "PET-OMat-S 1.0.0", "dft-python", "simple-dftd3 1.7"], "r²SCAN+rVV10": {"core_hours": 6686.55, "card_hours": 0.21}, "rev-vdW-DF2": {"core_hours": 176.47}, "optB88-vdW": {"core_hours": 110.07}, "HSE06-D3(BJ)": {"core_hours": 41.48}, "ωB97M-V": {"core_hours": 306.6, "card_hours": 0.01}, "searches, and other runs": {"core_hours": 602.89, "card_hours": 0.14}}}